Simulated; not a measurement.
{"material": "amorphous La₄₉Ti₂₃Zr₁₆Sc₁₂ oxide", "nominal_atomic_percent": {"La": 18.18, "O": 62.89, "Sc": 4.45, "Ti": 8.53, "Zr": 5.94}, "how_its_cells_were_made": "The learned potential PET-MAD-S 1.6 cooled 6 melts of about 100 atoms (starting temperature 3500 to 4000 K) at 77 to 88 K/ps, with its pressure corrected to DFT's, to 45% of their starting temperature, and then to 300 K in a few ps. VASP, in r²SCAN+rVV10 without spin, then relaxed each glass's atoms and volume at 0 K. Springs kept the hot anions from pairing. So fast a quench leaves more disorder than a real glass has, and the composition may really crystallise or unmix.", "cell": "Number 2 of 6. One cell's values scatter about the glass's.", "atoms_in_the_cell": {"La": 19, "O": 64, "Sc": 5, "Ti": 8, "Zr": 6}, "structure": {"method": "A learned potential's quench, last relaxed in r²SCAN+rVV10 by our DFT code.", "cubic_cell_side_angstrom": 11.394, "positions_angstrom": {"La": [[6.78, 10.15, 7.11], [5.37, 1.96, 8.72], [1.98, 1.64, 10.06], [3.16, 3.79, 6.34], [6.51, 9.89, 3.53], [3.41, 9.28, 9.36], [3.5, 1.14, 2.18], [4.14, 7.65, 6.31], [11.0, 0.96, 1.82], [0.13, 7.01, 1.06], [10.2, 4.45, 3.9], [0.41, 7.07, 6.46], [9.06, 5.35, 8.8], [10.05, 9.67, 4.55], [9.01, 0.97, 9.23], [2.21, 5.66, 9.37], [7.75, 6.63, 1.83], [7.42, 1.97, 1.91], [4.89, 4.21, 0.18]], "O": [[9.77, 6.07, 5.55], [5.4, 11.13, 5.22], [10.39, 1.58, 4.31], [1.55, 10.78, 9.04], [1.51, 8.55, 10.8], [2.93, 3.35, 8.72], [7.99, 8.6, 0.51], [0.09, 1.67, 8.47], [10.34, 7.36, 8.56], [0.77, 10.92, 3.51], [6.98, 10.95, 1.29], [5.63, 7.93, 2.2], [3.05, 9.44, 5.04], [9.82, 0.13, 7.09], [9.26, 0.46, 0.11], [9.16, 3.2, 10.06], [3.9, 10.12, 2.26], [6.31, 4.51, 1.97], [5.61, 1.28, 3.12], [8.32, 8.24, 3.77], [8.11, 11.01, 5.01], [2.12, 5.86, 5.46], [5.56, 8.05, 8.57], [8.14, 9.3, 8.98], [2.31, 7.58, 7.95], [9.27, 10.73, 2.57], [11.36, 9.42, 6.92], [3.11, 2.75, 0.5], [4.35, 1.73, 6.66], [0.16, 4.81, 8.05], [10.14, 5.52, 11.07], [6.76, 0.15, 9.46], [6.09, 4.01, 9.37], [7.34, 6.07, 7.3], [1.63, 5.47, 0.18], [9.55, 3.06, 6.93], [4.32, 6.09, 10.26], [0.33, 2.89, 0.14], [10.62, 9.39, 0.6], [8.88, 8.66, 6.5], [10.55, 10.36, 9.31], [1.44, 0.32, 6.37], [5.06, 9.21, 11.16], [3.55, 4.73, 2.49], [4.28, 5.54, 7.4], [0.84, 5.16, 2.83], [0.85, 3.11, 5.81], [7.28, 6.43, 10.2], [4.33, 10.2, 7.46], [4.39, 6.43, 4.23], [7.68, 2.47, 4.37], [7.07, 1.41, 6.87], [9.79, 6.1, 2.42], [7.03, 5.75, 4.12], [5.04, 3.68, 4.8], [1.35, 2.27, 2.73], [4.01, 0.36, 10.13], [9.5, 3.21, 1.74], [5.84, 1.93, 0.23], [2.67, 7.76, 2.06], [1.2, 11.37, 0.34], [0.83, 7.9, 3.97], [3.1, 1.22, 4.45], [6.28, 8.4, 5.59]], "Sc": [[6.87, 8.34, 10.19], [5.71, 11.35, 11.11], [1.75, 3.9, 1.46], [2.03, 9.39, 3.38], [1.05, 1.4, 4.59]], "Ti": [[0.29, 11.1, 7.69], [9.74, 8.97, 8.14], [0.46, 10.0, 10.75], [10.12, 3.77, 0.08], [5.37, 5.0, 3.59], [4.25, 8.58, 1.37], [11.28, 3.16, 7.37], [8.77, 10.24, 0.92]], "Zr": [[5.84, 1.77, 5.09], [2.43, 6.21, 3.51], [7.88, 7.01, 5.5], [5.75, 5.91, 8.72], [3.47, 11.21, 5.97], [8.87, 1.41, 5.66]]}}, "density": {"method": "The volume that VASP's r²SCAN+rVV10 gave after the learned potential's quench.", "known_error": "It was 4% from the measured density (root mean square) in 45 oxide glasses and dense films.", "g_per_cm3": 5.41}, "thermal_conductivity": {"method": "Calculated by the harmonic theory of Allen and Feldman, in r²SCAN+rVV10 without spin, by our plane-wave PAW DFT code. That relaxed the cell's atoms again at its volume, to 0.003 eV/Å, and found its force constants by perturbation theory, at 500 eV and Γ. They were interpolated to 4×4×4 wavevectors, with the long-ranged forces of the Born charges. A mode's diffusivity sums its couplings to the others by the heat flux, and we gave that sum's delta function a Gaussian's standard deviation of 0.95 meV, which is four spacings of the lower half of the modes. The modes have Bose–Einstein statistics, and the structure is frozen at every temperature. Anharmonicity, the long free paths of sound waves, any electrons' heat and a film's interfaces are left out.", "known_error": "It usually reads low, and it failed its check on films. For about 55 bulk oxide glasses at room temperature, it gave a median 0.8 of the measured value, and 0.65 to 1.1 for eight in ten. About a quarter of those were measured as diffusivities, which we multiplied by our own heat capacities. For 19 oxide and nitride films the median was 0.8 too, but that range was 0.5 to 1.6, and it predicted the changes between one laboratory's films no better than assuming none. In–Zn and In–Ga–Zn oxides read 0.45 to 0.75, and no oxide of Hf or Zr could be checked. Other temperatures are nearly unchecked, and the cold values can be much lower still, as Si₃N₄'s was at 100 K.", "at_300_k_w_per_m_k": 0.8, "along_x_y_and_z_at_300_k_w_per_m_k": [0.837, 0.764, 0.801], "by_temperature_w_per_m_k": {"100 K": 0.409, "150 K": 0.562, "200 K": 0.671, "250 K": 0.747, "300 K": 0.8, "400 K": 0.866, "500 K": 0.901, "600 K": 0.923}}, "dielectric_response": {"method": "Perturbation theory in r²SCAN+rVV10 by our DFT code, on a shifted 2×2×2 mesh, with the ions' part from the harmonic modes at Γ. One soft mode can dominate that part in a cell.", "known_error": "These weren't themselves checked against measurements. In 356 oxide cells both constants were a median 2% above those of a method in VASP, whose static constant erred by about 25% against measured oxides. That one was 1.6 to 1.8 times too high for five of nine films with much La or Zr, and only 0.4 to 0.6 of the four highest measured constants, those of Nb₂O₅, SrTa₂O₆, LaLuO₃ and a bismuth borate.", "electronic_dielectric_constant": 4.38, "static_dielectric_constant": 24.3, "mean_born_charges_e": {"La": 4.23, "O": -2.56, "Sc": 3.7, "Ti": 4.29, "Zr": 5.15}}, "run_times": ["r²SCAN+rVV10 relaxation, perturbation theory with a field and Allen–Feldman sums in our DFT code (102 atoms): 712 s on 16 vCPUs (AMD EPYC)."]}